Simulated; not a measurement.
{"material": "amorphous SiO₂/largely crystalline HfO₂ with an oxide layer of 50% Ce and 50% Dy", "family": "dipole layers between amorphous silica and largely crystalline hafnia", "design": {"dopant": "Ce", "codopant": "Dy", "share": 50}, "added_cations_1e14_per_cm2": {"Ce": 3.63, "Dy": 3.63}, "method": "Learned potentials made this structure. NEP89 quenched the two films, and PET-MAD relaxed them, and then, with every mass set to 25 u, melted the middle of the stack at 5000 K, held it at 3200 K for 4.5 ps, cooled it to 1400 K in 9 ps and then to 100 K, and relaxed it. r²SCAN in our DFT code at 500 eV (PAW, Γ point, dipole correction) then relaxed it for up to 12 steps, towards 0.12 eV/Å. Atoms tagged 0 stayed where the potentials put them, and those tagged 2 moved as one body. The undoped stacks' and crystalline oxides' values were calculated beforehand in our DFT code, with the same PAW files. A threshold shift is the vacuum step of a blank, which is the same stack with a layer of HfO₂, less this stack's. The learned potential is poor for open 4f shells, so it melted Y in place of Dy, and only the DFT relaxation tells the two apart. There Dy is trivalent, with its 4f electrons held in the core, so their levels are left out of the gap.", "check_against_measurements": "This method missed its check: for six elements, differences between mean shifts were 0.32 V off, where 0.25 was allowed and predicting no change gives 0.44. That supports a large change's direction, and not its size. The other quantities are unchecked. No measured shift was compared for Ce. Measured with Dy alone, in other stacks: about −0.25 V from a 1 nm cap, of which an unknown share reached the interface (Van Elshocht et al., Journal of Vacuum Science and Technology B 27, 209, 2009).", "limits": "There is no silicon channel, gate metal or fixed charge, and the layer was put at the interface by hand. The potentials have no explicit long-range electrostatics. PET-MAD's energies favour large dipoles more than r²SCAN's do, so it probably exaggerates differences between layers. The slab's free faces can set its gap. The melt's height is fixed by an assumed volume for each oxide, which the added thickness mostly repeats.", "note": "This is one small glass. Its step scatters from glass to glass by 0.6 to 1.2 V, depending on the layer, so only the mean of many is a prediction. A state's shares are as our DFT code divides it among the atoms, and another division would give other shares.", "caution": "Some of these results are doubtful; see the notes after them.", "zero_of_the_shifts": "The blank only adds HfO₂ to HfO₂, which should shift nothing, yet its vacuum step lies 0.26 ± 0.05 V from that of the stack with no layer, for an unknown cause. So the zero of these shifts is unsure by about that much, and those from the blank were mostly more negative than the measured ones.", "threshold_shift_of_all_cells_V": {"mean": -0.493, "standard_error": 0.064, "cells": 121, "mean_from_the_stack_with_no_layer": -0.224}, "r2SCAN": {"vacuum_step_hafnia_less_silica_eV": -2.072, "slab_gap_eV": 0.852, "highest_filled_state_shares": {"Si": 0.05, "O": 0.94, "Hf": 0.0, "Ce": 0.0, "Dy": 0.01}, "lowest_empty_state_shares": {"Si": 0.0, "O": 0.04, "Hf": 0.0, "Ce": 0.96, "Dy": 0.0}, "threshold_shift_V": 0.294, "largest_force_left_eV_per_angstrom": 0.107, "dopants": {"Ce": {"effective_coordination_number": 3.7, "oxygen_bond_angstrom": 2.161, "share_of_its_oxygens_on_Si": 0.15, "share_of_its_oxygens_on_Hf": 0.77}, "Dy": {"effective_coordination_number": 5.38, "oxygen_bond_angstrom": 2.266, "share_of_its_oxygens_on_Si": 0.53, "share_of_its_oxygens_on_Hf": 0.58}}, "Si_O_Si_bridges": 42, "oxygens_on_one_Si": 12, "O_O_bonds": 0}, "structure_from_the_learned_potentials": {"cell_angstrom": [10.5, 10.5, 29.0], "elements": "Si O O Si O O O O O O O O O O Si O O O O Si O Si O Si O O O Si O O Si O Si Si O O O O O Si O O Si Si Si Si Si O O O O O O Si Si O O O Si Si Si Si O O O O O O Si Si O O O O O Hf O O Hf Hf O O O Hf Hf O Hf O Hf O O Hf O O O O O O O O O O Hf Hf O Hf O Hf Hf Hf O O Hf O O O O O O O O Hf O O O O O O Hf O O Hf O Hf Hf O Hf O Hf Hf Hf O O O Ce O O O O Ce O Dy O O O O Dy O O Dy Ce O O Ce O Dy", "tags": "0110000011001011011111110101001001100110111010111110011011000011000001101222211212122212221112222212212111211111211122111211212112221111222121221111111111111111111111", "positions_angstrom": [[5.218, 5.362, 7.853], [9.063, 6.968, 12.364], [8.385, 3.63, 9.181], [4.324, 3.213, 5.964], [1.137, 1.319, 5.78], [6.629, 0.207, 5.982], [0.399, 10.289, 7.934], [4.559, 6.758, 7.294], [2.728, 4.094, 10.139], [2.466, 1.928, 12.252], [2.836, 3.386, 5.322], [2.194, 7.564, 6.51], [0.863, 8.426, 9.851], [7.838, 1.337, 8.1], [1.587, 3.306, 9.232], [8.986, 6.065, 9.874], [4.456, 1.588, 6.093], [9.003, 9.362, 9.479], [7.09, 7.705, 10.496], [2.164, 0.977, 10.912], [5.518, 5.199, 9.448], [4.272, 9.943, 9.3], [3.445, 0.65, 9.991], [6.37, 2.283, 11.898], [0.028, 6.51, 5.362], [9.076, 1.322, 10.43], [10.154, 7.907, 7.515], [8.095, 6.608, 11.095], [5.563, 3.87, 5.088], [4.366, 4.037, 7.387], [1.67, 3.013, 13.244], [4.326, 9.26, 6.142], [7.028, 4.199, 5.79], [9.422, 4.832, 8.949], [7.044, 5.439, 11.64], [3.38, 8.829, 8.506], [7.637, 2.713, 5.998], [4.944, 9.134, 10.534], [7.727, 2.582, 12.761], [1.472, 2.885, 6.059], [1.584, 6.258, 11.409], [7.174, 10.253, 11.014], [6.338, 8.898, 11.326], [0.607, 7.782, 6.192], [2.698, 5.17, 11.416], [0.201, 0.11, 6.313], [8.768, 10.256, 10.802], [4.219, 5.793, 11.568], [0.068, 2.867, 13.184], [5.333, 1.927, 14.971], [7.392, 0.258, 14.399], [1.792, 2.91, 7.65], [9.182, 0.542, 6.001], [5.553, 5.016, 11.069], [8.0, 2.108, 9.489], [9.522, 5.233, 7.411], [5.37, 3.607, 11.941], [1.242, 1.911, 9.983], [10.381, 8.952, 8.747], [7.81, 1.194, 6.498], [5.103, 0.162, 6.534], [3.623, 8.076, 7.081], [0.359, 4.31, 9.395], [6.602, 2.196, 10.303], [5.194, 0.178, 8.142], [0.514, 9.245, 5.478], [6.644, 5.122, 7.085], [0.252, 3.848, 5.586], [9.777, 5.136, 5.824], [5.776, 0.582, 14.172], [2.481, 4.371, 12.879], [8.309, 4.967, 5.102], [7.701, 1.955, 19.19], [5.302, 8.452, 22.087], [5.304, 5.733, 21.903], [1.806, 6.988, 23.484], [1.805, 5.734, 21.903], [2.318, 2.548, 14.666], [6.393, 6.304, 16.183], [5.3, 1.732, 23.476], [7.09, 9.845, 20.142], [3.55, 0.439, 23.841], [4.327, 8.709, 17.323], [7.051, 9.57, 22.373], [0.053, 4.325, 22.39], [1.8, 3.207, 22.094], [2.802, 8.247, 18.552], [7.049, 2.88, 23.91], [8.799, 1.732, 23.479], [8.802, 3.211, 22.098], [5.627, 0.198, 18.199], [9.062, 1.614, 14.046], [6.563, 4.57, 15.01], [7.051, 8.134, 23.906], [1.796, 0.484, 21.889], [8.806, 5.738, 21.909], [8.799, 0.485, 21.89], [1.804, 8.454, 22.086], [10.392, 4.586, 20.269], [0.05, 2.879, 23.912], [5.3, 0.481, 21.889], [10.369, 5.296, 14.902], [3.552, 4.322, 22.383], [1.68, 0.493, 19.776], [0.465, 1.736, 16.778], [5.384, 5.654, 19.701], [3.554, 8.136, 23.905], [1.727, 4.819, 19.512], [8.547, 5.667, 19.786], [2.435, 2.199, 16.868], [5.851, 5.336, 17.836], [3.664, 4.531, 20.163], [5.303, 6.986, 23.485], [4.527, 7.416, 19.452], [2.971, 1.715, 18.766], [9.232, 0.03, 17.734], [7.049, 0.438, 23.846], [3.556, 5.691, 23.858], [9.956, 8.385, 15.879], [6.929, 8.04, 17.054], [0.016, 9.753, 20.342], [3.553, 9.571, 22.369], [7.061, 4.455, 20.256], [2.342, 0.221, 16.048], [7.053, 5.691, 23.863], [3.825, 3.643, 16.555], [8.803, 8.457, 22.095], [1.56, 6.63, 18.891], [8.919, 0.323, 19.663], [5.303, 3.206, 22.091], [0.06, 5.692, 23.866], [1.799, 1.732, 23.477], [2.135, 7.651, 16.611], [6.034, 8.68, 18.63], [3.624, 8.294, 15.404], [8.833, 2.856, 15.512], [0.054, 9.572, 22.371], [0.048, 0.438, 23.846], [8.805, 6.989, 23.491], [0.302, 10.083, 16.512], [7.052, 4.325, 22.388], [10.403, 0.222, 14.558], [3.55, 2.88, 23.906], [0.057, 8.135, 23.905], [5.649, 1.447, 19.632], [3.268, 9.679, 20.154], [9.168, 5.332, 17.925], [4.624, 9.965, 14.498], [10.493, 1.756, 19.509], [8.667, 4.88, 14.002], [1.323, 3.913, 17.801], [0.831, 8.152, 11.923], [5.545, 1.064, 12.597], [4.673, 6.61, 15.23], [1.427, 9.701, 18.247], [6.47, 8.542, 12.879], [8.369, 8.67, 14.013], [9.438, 9.709, 12.173], [2.262, 8.54, 13.934], [0.222, 6.527, 16.629], [4.555, 3.884, 14.709], [7.136, 7.055, 19.672], [7.978, 6.681, 14.942], [9.566, 2.887, 17.754], [1.689, 10.198, 11.739], [2.411, 0.202, 13.866]]}, "structure_after_r2SCAN": {"cell_angstrom": [10.5, 10.5, 29.0], "elements": "Si O O Si O O O O O O O O O O Si O O O O Si O Si O Si O O O Si O O Si O Si Si O O O O O Si O O Si Si Si Si Si O O O O O O Si Si O O O Si Si Si Si O O O O O O Si Si O O O O O Hf O O Hf Hf O O O Hf Hf O Hf O Hf O O Hf O O O O O O O O O O Hf Hf O Hf O Hf Hf Hf O O Hf O O O O O O O O Hf O O O O O O Hf O O Hf O Hf Hf O Hf O Hf Hf Hf O O O Ce O O O O Ce O Dy O O O O Dy O O Dy Ce O O Ce O Dy", "tags": "0110000011001011011111110101001001100110111010111110011011000011000001101222211212122212221112222212212111211111211122111211212112221111222121221111111111111111111111", "positions_angstrom": [[5.218, 5.362, 7.853], [8.908, 6.998, 12.289], [8.415, 3.622, 9.239], [4.324, 3.213, 5.964], [1.137, 1.319, 5.78], [6.629, 0.207, 5.982], [0.399, 10.289, 7.934], [4.559, 6.758, 7.294], [2.724, 4.178, 10.073], [2.401, 2.015, 12.156], [2.836, 3.386, 5.322], [2.194, 7.564, 6.51], [0.879, 8.468, 9.842], [7.838, 1.337, 8.1], [1.562, 3.389, 9.194], [8.887, 6.096, 9.816], [4.456, 1.588, 6.093], [8.974, 9.315, 9.471], [6.925, 7.695, 10.413], [2.062, 1.052, 10.824], [5.491, 5.22, 9.437], [4.204, 9.995, 9.27], [3.331, 0.712, 9.891], [6.219, 2.31, 11.764], [0.028, 6.51, 5.362], [8.975, 1.288, 10.461], [10.154, 7.907, 7.515], [7.966, 6.63, 11.008], [5.563, 3.87, 5.088], [4.366, 4.037, 7.387], [1.526, 3.107, 13.072], [4.326, 9.26, 6.142], [7.028, 4.199, 5.79], [9.401, 4.853, 8.942], [6.962, 5.443, 11.602], [3.38, 8.829, 8.506], [7.637, 2.713, 5.998], [4.782, 9.208, 10.567], [7.595, 2.646, 12.566], [1.472, 2.885, 6.059], [1.536, 6.36, 11.337], [7.064, 10.201, 10.976], [6.181, 8.874, 11.276], [0.607, 7.782, 6.192], [2.641, 5.271, 11.328], [0.201, 0.11, 6.313], [8.656, 10.216, 10.765], [4.167, 5.872, 11.548], [-0.076, 2.985, 12.907], [5.181, 1.97, 14.839], [7.277, 0.299, 14.219], [1.792, 2.91, 7.65], [9.182, 0.542, 6.001], [5.464, 5.053, 11.037], [7.956, 2.111, 9.479], [9.522, 5.233, 7.411], [5.228, 3.626, 11.838], [1.131, 2.023, 9.953], [10.381, 8.952, 8.747], [7.81, 1.194, 6.498], [5.103, 0.162, 6.534], [3.623, 8.076, 7.081], [0.368, 4.431, 9.391], [6.496, 2.188, 10.185], [5.194, 0.178, 8.142], [0.514, 9.245, 5.478], [6.644, 5.122, 7.085], [0.252, 3.848, 5.586], [9.777, 5.136, 5.824], [5.651, 0.624, 14.057], [2.388, 4.45, 12.763], [8.309, 4.967, 5.102], [7.308, 1.989, 18.824], [4.872, 8.454, 21.683], [4.873, 5.735, 21.499], [1.376, 6.99, 23.08], [1.374, 5.736, 21.499], [2.108, 2.673, 14.522], [6.367, 6.22, 15.951], [4.87, 1.734, 23.072], [6.685, 9.874, 19.73], [3.12, 0.441, 23.437], [3.981, 8.824, 16.984], [6.621, 9.572, 21.969], [-0.378, 4.327, 21.986], [1.37, 3.209, 21.69], [2.438, 8.24, 18.143], [6.619, 2.881, 23.506], [8.369, 1.734, 23.074], [8.372, 3.212, 21.693], [5.284, 0.261, 17.799], [8.953, 1.608, 13.727], [6.467, 4.598, 14.666], [6.621, 8.136, 23.502], [1.366, 0.486, 21.485], [8.376, 5.74, 21.505], [8.369, 0.487, 21.486], [1.374, 8.456, 21.682], [9.941, 4.599, 19.858], [-0.38, 2.881, 23.508], [4.87, 0.483, 21.484], [10.383, 5.253, 14.619], [3.122, 4.324, 21.979], [1.303, 0.487, 19.411], [0.184, 1.848, 16.556], [4.973, 5.659, 19.318], [3.124, 8.138, 23.501], [1.3, 4.968, 19.222], [8.119, 5.721, 19.408], [2.153, 2.355, 16.652], [5.63, 5.28, 17.515], [3.248, 4.583, 19.767], [4.873, 6.988, 23.081], [4.142, 7.41, 19.017], [2.65, 1.758, 18.552], [8.897, 0.13, 17.336], [6.619, 0.44, 23.441], [3.125, 5.693, 23.454], [9.84, 8.536, 15.496], [6.586, 8.112, 16.644], [-0.406, 9.743, 19.932], [3.123, 9.572, 21.965], [6.657, 4.483, 19.872], [2.124, 0.41, 15.909], [6.623, 5.693, 23.459], [3.645, 3.689, 16.387], [8.373, 8.459, 21.691], [1.06, 6.741, 18.538], [8.525, 0.34, 19.264], [4.872, 3.208, 21.687], [-0.37, 5.693, 23.462], [1.369, 1.734, 23.073], [1.992, 7.48, 16.246], [5.66, 8.712, 18.23], [3.544, 8.178, 15.105], [8.695, 2.881, 15.18], [-0.376, 9.574, 21.967], [-0.383, 0.439, 23.442], [8.375, 6.991, 23.087], [0.067, 10.259, 16.199], [6.622, 4.326, 21.984], [10.438, 0.423, 14.265], [3.12, 2.882, 23.502], [-0.373, 8.137, 23.501], [5.245, 1.5, 19.226], [2.875, 9.668, 19.784], [8.721, 5.373, 17.527], [4.521, 9.985, 14.369], [10.099, 1.768, 19.204], [8.627, 4.854, 13.735], [0.981, 4.017, 17.53], [0.75, 8.236, 11.912], [5.407, 1.099, 12.479], [4.613, 6.499, 14.994], [1.067, 9.68, 17.888], [6.275, 8.454, 12.814], [8.171, 8.632, 13.9], [9.29, 9.702, 12.166], [2.202, 8.618, 13.713], [-0.108, 6.597, 16.263], [4.403, 3.948, 14.529], [6.719, 7.108, 19.293], [8.108, 6.601, 14.935], [9.246, 2.969, 17.469], [1.542, 10.308, 11.665], [2.379, 0.308, 13.754]]}, "notes_on_the_results": {"known_limit": "Where our DFT code holds a lanthanide's 4f shell in the core, it uses pslibrary's PAW files with an added f projector. That projector was set by agreement with VASP, so a repeat in VASP isn't wholly independent. "}, "run_times": ["melt and quench of 2 cells with the learned potential PET-MAD, 64 runs (166 atoms): 2,069 to 6,482 s each on 4 vCPUs (AMD EPYC, Intel Xeon).", "r²SCAN relaxation in our DFT code, 128 runs (166 atoms): 449 to 12,205 s each on 16 vCPUs (AMD EPYC, Intel Xeon).", "HSE06 single point in our DFT code, 3 runs (166 atoms): 586 to 864 s each on 16 vCPUs (AMD EPYC, Intel Xeon)."]}